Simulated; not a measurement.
{"formula": "Mg3WO6", "space_group": "P2_1/c", "property": "dielectric response", "method": {"name": "r²SCAN perturbation theory, at 0 K", "program": "dft", "known_error": "In our tests against measurements, in r²SCAN, electronic permittivities under 5, in transition metals' compounds, were typically 10% off (4 crystals)."}, "notes": ["The indices and the reflectance, at normal incidence, hold well below the gap and above the vibrations, and the polarisability is by Clausius and Mossotti's relation. A single permittivity is a mean over directions, and the single index and the reflectance follow from the mean electronic permittivity. The principal indices are listed lowest first, and the birefringence is their spread.", "Tensors have x along a and y in the plane of a and b, and a Born tensor is that of the atom at its site's listed position, with a row for each direction of the field. An element's sites are numbered in the structure's order.", "The listed frequencies are harmonic, at Γ and transverse, with each degenerate set given once, and a negative one is imaginary. Stability away from Γ wasn't calculated.", "The values leave out spin–orbit coupling.", "The remaining notes are on the crystal's structure and ground state.", "In a wide-gap oxide of Ti, V, Nb, Ta, Mo or W, the gap in r²SCAN is typically 0 to 15% below the measured edge of absorption, by our tests."], "caution": "The crystal's structure or ground state is in some doubt; see the notes after the results.", "values": {"static_permittivity": null, "electronic_permittivity": 4.11, "ionic_permittivity": null, "refractive_index": 2.03, "principal_refractive_indices": [2.005, 2.018, 2.055], "birefringence": 0.05, "reflectance_below_the_gap": 0.115, "electronic_polarisability_Å3_per_formula_unit": 12.4, "static_permittivity_tensor": null, "electronic_permittivity_tensor": [[4.13, 0, 0.1], [0, 4.07, 0], [0.1, 0, 4.11]], "born_charges_e": [{"site": "Mg1", "mean": 2.55, "tensor": [[2.52, 0.33, -0.4], [-0.36, 2.65, 0.03], [0.43, 0.23, 2.5]]}, {"site": "Mg2", "mean": 2.21, "tensor": [[2.25, 0.04, 0.18], [0.21, 2.13, 0.04], [-0.12, 0.33, 2.26]]}, {"site": "W", "mean": 7.02, "tensor": [[7.2, 0.33, 0.33], [-0.05, 6.97, -0.03], [0.06, 0.2, 6.89]]}, {"site": "O1", "mean": -2.34, "tensor": [[-3.24, 0.79, -0.37], [0.99, -2.08, 0.38], [-0.37, 0.16, -1.7]]}, {"site": "O2", "mean": -2.36, "tensor": [[-2.02, -0.82, -0.42], [-0.89, -3.19, -0.76], [-0.44, -0.7, -1.88]]}, {"site": "O3", "mean": -2.29, "tensor": [[-1.85, -0.14, 0.65], [0.04, -1.66, 0.48], [0.69, 0.47, -3.37]]}], "infrared_active_frequencies_cm-1": [-64, 74, 126, 133, 153, 194, 200, 203, 229, 246, 257, 269, 271, 301, 308, 332, 341, 351, 367, 381, 405, 420, 423, 460, 465, 493, 513, 579, 599, 628, 645, 675, 692], "permittivity_that_each_adds": null, "other_optical_frequencies_cm-1": [128, 162, 191, 245, 250, 273, 294, 321, 337, 347, 353, 379, 462, 468, 484, 518, 526, 532, 607, 638, 651, 718, 833, 834], "highest_polar_longitudinal_frequency_cm-1": 824}, "structure": {"cell": {"a": 5.095, "b": 5.3, "c": 9.093, "beta": 123.81}, "sites": [["Mg", "2a", 0, 0, 0], ["Mg", "4e", 0.2287, 0.0527, 0.7363], ["W", "2d", 0.5, 0, 0.5], ["O", "4e", 0.1316, 0.1764, 0.4456], ["O", "4e", 0.2507, 0.6978, 0.4172], ["O", "4e", 0.3925, 0.074, 0.2636]], "relaxed_in": "r²SCAN", "starting_structure": "a calculated one from the Materials Project"}, "ground_state": {"method": "r²SCAN", "program": "dft", "energy_above_hull_meV_per_atom": 62, "magnetic_order": "none"}, "notes_on_the_results": {"notes": ["The static permittivity is too unsure to count as a result. A vibration at Γ is imaginary, at 64i cm⁻¹, so in r²SCAN the crystal would distort, unless zero-point motion or heat holds it. The ions' response holds only at a minimum. Moving the atoms along the vibration at 64i cm⁻¹ would lower the space group to Pc. From the electrons and the real vibrations alone, the static permittivity would be 18.6 along b, and from 20.6 to 25.3 in the plane of a and c, with a mean of 21.5.", "The lowest optical vibration's kinetic energy is 53% O, 24% Mg and 23% W, and the highest one's 100% O.", "By site, the lowest vibration's kinetic energy is 32% O1, 23% W, 21% Mg2 and 19% O2.", "The structure's symmetry forbids piezoelectricity.", "The remaining notes are on the crystal's structure and ground state.", "Another structure of this formula, one from Alexandria in space group R-3, lies 29 meV per atom below the crystal."]}, "run_times": {"this_property": ["r²SCAN DFPT Γ-point phonons, permittivity and Born charges with their ground state (20 atoms, 54 k-points, further k-points of its own for the field's response): 45 s on 16 vCPUs (AMD EPYC)."]}}